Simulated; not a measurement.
{"material": "amorphous Mg₀.₉Sc₀.₁O₁.₀₅ on GaN", "family": "amorphous insulators on GaN and silicon carbide", "design": {"channel": "GaN", "host": "Mg", "guest": "Sc", "share": 0.1, "nitrogen": 0}, "what": "one cell of amorphous Mg₀.₉Sc₀.₁O₁.₀₅", "formula": "Mg56Sc6O65", "method": "Quenched from the melt with the learned potential PET-MAD, which also gave the vibrations, and relaxed with its cell in r²SCAN (our DFT code). The gap with vibrations is from one snapshot, so its difference from the gap at rest is noisy. A gap is at Γ. It passes over one filled level for every 20 anions, and up to as many empty ones that are spread over fewer than ten atoms. The optical permittivity is from r²SCAN in VASP.", "check_against_measurements": {"summary": "Barriers for holes were compared with 18 photoemission values from three groups, mostly of simple oxides on GaN. A change of insulator within one group's values was 0.63 eV off, against 1.03 eV for predicting no change, but among the metal oxides alone it was hardly better than predicting no change. Barriers for electrons failed the same check (1.6 eV off, no better than no change), and oxynitrides, the interface's own dipole and the other properties are unchecked.", "properties": {"barrier for holes": {"bar": "missed, with an error in a change of 0.63 eV, where 0.5 was allowed and predicting no change gives 1.03", "least_change_taken_as_resolved": "0.65 eV"}}, "failed": {"barrier for electrons": "an error in a change of 1.63 eV, against a bar of 0.50 and 1.60 for predicting no change"}}, "known_limit": "Against 12 measured cases on GaN and SiC, ten of this method's conduction edges were within about 0.8 eV, as often high as low. MgO's was about 3 eV too low, and that of an oxide of Al and Ti 1.5 eV too high. So a change in the barrier for electrons between insulators was no better than predicting none.", "caveats": ["By our own rule, a cell is partly crystallised if its cations' strongest Bragg peak is over half a perfect crystal's. Glassy ones have 0.15 to 0.4 of it, and some lie between.", "The hybrid's gaps of these glasses can miss those of real films by about 2 eV either way. Silica's is 9.9 eV against a measured 8.9 (Afanas'ev and Stesmans, 2000), and MgO's barriers on GaN are 2.3 eV for holes and 0.1 for electrons, against a measured 1.2 and 2.8 (Supardan and colleagues, 2019)."], "quench_ps": 14.4, "partly_crystallised": false, "density_g_cm3": 3.131, "optical_permittivity_zz": 3.088, "gap_ev": {"r2scan": 3.637, "hse06": 4.581, "dielectric_dependent_pbe0": 6.002, "dielectric_dependent_pbe0_with_vibrations": 5.738}, "cations": {"Mg": {"anions_around": 4.875, "median_bond_angstrom": 2.054}, "Sc": {"anions_around": 5.833, "median_bond_angstrom": 2.087}}, "largest_force_left_ev_angstrom": 0.261, "structure_from_learned_potential": {"lattice_angstrom": [[11.404, 0.0, 0.0], [0.0, 11.404, 0.0], [0.0, 0.0, 11.404]], "sites_fractional": [["Mg", 0.7002, 0.4173, 0.5794], ["Mg", 0.9382, 0.3797, 0.5746], ["Mg", 0.0981, 0.6357, 0.4835], ["O", 0.014, 0.1189, 0.857], ["O", 0.9773, 0.662, 0.3193], ["O", 0.7509, 0.7593, 0.0047], ["Mg", 0.9462, 0.1121, 0.4556], ["O", 0.5423, 0.9393, 0.8789], ["O", 0.8888, 0.3459, 0.9517], ["O", 0.1349, 0.4885, 0.216], ["Mg", 0.2385, 0.8878, 0.7868], ["Mg", 0.4945, 0.7024, 0.2111], ["O", 0.2285, 0.8395, 0.5377], ["O", 0.5878, 0.687, 0.8173], ["Mg", 0.1317, 0.2088, 0.9611], ["Mg", 0.6558, 0.0662, 0.9301], ["Mg", 0.7502, 0.356, 0.839], ["O", 0.4649, 0.2013, 0.2585], ["Mg", 0.6745, 0.1301, 0.4613], ["O", 0.4751, 0.4547, 0.3704], ["Mg", 0.7419, 0.0227, 0.2403], ["Mg", 0.1395, 0.3109, 0.2519], ["O", 0.6182, 0.2931, 0.4852], ["Mg", 0.0344, 0.1756, 0.6898], ["O", 0.9067, 0.9771, 0.66], ["O", 0.8372, 0.7212, 0.7731], ["O", 0.2731, 0.1908, 0.8639], ["Sc", 0.5293, 0.9745, 0.6816], ["Mg", 0.5565, 0.4693, 0.2146], ["O", 0.6427, 0.0471, 0.0992], ["O", 0.0268, 0.5881, 0.8617], ["Mg", 0.2903, 0.1796, 0.6896], ["O", 0.4011, 0.0502, 0.075], ["Mg", 0.7921, 0.1091, 0.7002], ["O", 0.6646, 0.5895, 0.5835], ["Mg", 0.0721, 0.9101, 0.5799], ["O", 0.6476, 0.6127, 0.1768], ["O", 0.2882, 0.0229, 0.3711], ["O", 0.063, 0.3417, 0.6948], ["O", 0.3988, 0.1709, 0.5465], ["O", 0.6346, 0.1027, 0.6319], ["Mg", 0.3565, 0.2113, 0.1127], ["Mg", 0.5594, 0.7188, 0.6437], ["O", 0.7357, 0.189, 0.8475], ["Mg", 0.176, 0.4318, 0.6048], ["Mg", 0.5355, 0.2455, 0.6345], ["Mg", 0.8112, 0.424, 0.0884], ["Mg", 0.3036, 0.4997, 0.3094], ["O", 0.6796, 0.488, 0.9319], ["Mg", 0.7979, 0.692, 0.1647], ["Mg", 0.8492, 0.9193, 0.056], ["Mg", 0.4497, 0.0317, 0.2968], ["O", 0.8913, 0.2062, 0.5891], ["O", 0.4059, 0.549, 0.1759], ["Mg", 0.4303, 0.4851, 0.7109], ["Mg", 0.939, 0.1842, 0.2236], ["O", 0.355, 0.0075, 0.7307], ["O", 0.3155, 0.3605, 0.6829], ["Mg", 0.2924, 0.7068, 0.6248], ["O", 0.6811, 0.3507, 0.1886], ["O", 0.1593, 0.1004, 0.5928], ["Mg", 0.904, 0.684, 0.9406], ["Mg", 0.5202, 0.9219, 0.0791], ["O", 0.5063, 0.7195, 0.381], ["O", 0.3151, 0.7381, 0.7923], ["O", 0.4679, 0.8834, 0.5475], ["Mg", 0.5269, 0.405, 0.913], ["Mg", 0.9906, 0.4189, 0.8274], ["O", 0.1867, 0.6483, 0.0309], ["Mg", 0.9799, 0.485, 0.3258], ["Mg", 0.3192, 0.9889, 0.5453], ["O", 0.1618, 0.6001, 0.6568], ["O", 0.8841, 0.0851, 0.1024], ["O", 0.977, 0.8397, 0.973], ["Mg", 0.1309, 0.814, 0.0241], ["Mg", 0.1396, 0.6792, 0.2368], ["O", 0.483, 0.2875, 0.0208], ["Mg", 0.7736, 0.3301, 0.3325], ["O", 0.0697, 0.1622, 0.3382], ["Mg", 0.2784, 0.3593, 0.8553], ["Mg", 0.8763, 0.1726, 0.9534], ["O", 0.0034, 0.9494, 0.4234], ["Mg", 0.3571, 0.0493, 0.9092], ["Mg", 0.2153, 0.1733, 0.439], ["Sc", 0.7059, 0.8254, 0.8446], ["O", 0.822, 0.452, 0.4477], ["Mg", 0.6253, 0.6381, 0.0027], ["O", 0.1864, 0.2134, 0.1212], ["Mg", 0.5219, 0.5794, 0.4668], ["Mg", 0.4516, 0.7801, 0.876], ["O", 0.7608, 0.7872, 0.4546], ["Mg", 0.6013, 0.8519, 0.4279], ["O", 0.9253, 0.354, 0.2277], ["Mg", 0.2938, 0.9307, 0.1284], ["O", 0.1516, 0.856, 0.1946], ["O", 0.8267, 0.4429, 0.7085], ["O", 0.4775, 0.7363, 0.0344], ["O", 0.5747, 0.3829, 0.734], ["Mg", 0.1283, 0.9885, 0.3103], ["Sc", 0.4416, 0.2896, 0.4043], ["O", 0.2401, 0.6538, 0.3743], ["Mg", 0.7212, 0.5771, 0.7621], ["O", 0.7974, 0.9722, 0.8886], ["O", 0.3754, 0.502, 0.8826], ["O", 0.2494, 0.9161, 0.9561], ["O", 0.2676, 0.3263, 0.3724], ["Mg", 0.8232, 0.8294, 0.6156], ["O", 0.9565, 0.7225, 0.5525], ["O", 0.4296, 0.6132, 0.6041], ["O", 0.9059, 0.5776, 0.0831], ["Mg", 0.5882, 0.2155, 0.1361], ["O", 0.8218, 0.8615, 0.2192], ["O", 0.1329, 0.3884, 0.9374], ["Mg", 0.3543, 0.6004, 0.0297], ["Sc", 0.9682, 0.9476, 0.8292], ["Mg", 0.8112, 0.6203, 0.4919], ["O", 0.0828, 0.8445, 0.744], ["O", 0.612, 0.0072, 0.3598], ["Mg", 0.0084, 0.6834, 0.7142], ["Sc", 0.0703, 0.5074, 0.0496], ["O", 0.6629, 0.8585, 0.6727], ["Mg", 0.2017, 0.6123, 0.8371], ["Mg", 0.3447, 0.7961, 0.3934], ["O", 0.4261, 0.8707, 0.226], ["Sc", 0.9084, 0.8163, 0.3657], ["O", 0.8101, 0.1513, 0.3474], ["O", 0.0616, 0.4641, 0.4773]]}, "structure_after_r2scan": {"lattice_angstrom": [[11.166, 0.322, 0.118], [0.322, 10.936, -0.109], [0.118, -0.109, 11.612]], "sites_fractional": [["Mg", 0.7231, 0.4132, 0.582], ["Mg", 0.9572, 0.381, 0.5524], ["Mg", 0.0908, 0.6356, 0.471], ["O", 0.0304, 0.0768, 0.8231], ["O", 0.9779, 0.6679, 0.3255], ["O", 0.708, 0.7844, 0.0004], ["Mg", 0.9308, 0.1101, 0.4486], ["O", 0.5258, 0.9507, 0.9014], ["O", 0.9926, 0.3393, 0.9645], ["O", 0.1272, 0.4803, 0.2056], ["Mg", 0.1853, 0.972, 0.7746], ["Mg", 0.4936, 0.698, 0.2093], ["O", 0.2021, 0.7883, 0.5353], ["O", 0.5561, 0.6922, 0.8029], ["Mg", 0.1536, 0.2764, 0.9969], ["Mg", 0.6312, 0.0966, 0.9169], ["Mg", 0.8892, 0.4112, 0.8438], ["O", 0.4438, 0.1949, 0.2293], ["Mg", 0.6759, 0.144, 0.489], ["O", 0.4673, 0.4325, 0.3593], ["Mg", 0.6954, 0.0083, 0.261], ["Mg", 0.1289, 0.3221, 0.2976], ["O", 0.6089, 0.3135, 0.4939], ["Mg", 0.032, 0.1545, 0.67], ["O", 0.8908, 0.9735, 0.6477], ["O", 0.8213, 0.7381, 0.7725], ["O", 0.3009, 0.1883, 0.9567], ["Sc", 0.4952, 0.0175, 0.6321], ["Mg", 0.5447, 0.4649, 0.2113], ["O", 0.654, 0.0492, 0.0931], ["O", 0.0252, 0.5815, 0.8671], ["Mg", 0.2899, 0.2103, 0.7007], ["O", 0.3724, 0.9867, 0.1122], ["Mg", 0.7895, 0.1292, 0.7163], ["O", 0.664, 0.6042, 0.5764], ["Mg", 0.0473, 0.8817, 0.5779], ["O", 0.6471, 0.5946, 0.154], ["O", 0.2897, 0.025, 0.3802], ["O", 0.1381, 0.2866, 0.6339], ["O", 0.3969, 0.1831, 0.562], ["O", 0.6258, 0.1367, 0.6606], ["Mg", 0.311, 0.1554, 0.1264], ["Mg", 0.5365, 0.7336, 0.6287], ["O", 0.7914, 0.2522, 0.848], ["Mg", 0.2009, 0.4179, 0.5384], ["Mg", 0.5176, 0.2933, 0.6494], ["Mg", 0.7909, 0.4539, 0.1086], ["Mg", 0.3055, 0.4836, 0.2931], ["O", 0.7488, 0.5166, 0.9156], ["Mg", 0.7644, 0.7192, 0.1526], ["Mg", 0.7976, 0.9508, 0.0367], ["Mg", 0.4357, 0.0135, 0.2785], ["O", 0.8849, 0.2179, 0.5867], ["O", 0.3968, 0.5487, 0.1696], ["Mg", 0.4505, 0.5293, 0.7632], ["Mg", 0.9763, 0.1907, 0.1905], ["O", 0.3488, 0.0381, 0.7436], ["O", 0.3619, 0.3649, 0.7469], ["Mg", 0.2426, 0.6903, 0.6697], ["O", 0.6699, 0.3414, 0.1809], ["O", 0.1517, 0.0376, 0.6024], ["Mg", 0.8684, 0.6733, 0.9381], ["Mg", 0.5378, 0.9031, 0.0707], ["O", 0.5033, 0.686, 0.379], ["O", 0.2942, 0.642, 0.8256], ["O", 0.4411, 0.8661, 0.54], ["Mg", 0.6401, 0.3721, 0.882], ["Mg", 0.1944, 0.4871, 0.799], ["O", 0.1769, 0.6736, 0.0562], ["Mg", 0.963, 0.4932, 0.3039], ["Mg", 0.2811, 0.9396, 0.5248], ["O", 0.1405, 0.5557, 0.6413], ["O", 0.9278, 0.0713, 0.0762], ["O", 0.9624, 0.8303, 0.9637], ["Mg", 0.0023, 0.9076, 0.1087], ["Mg", 0.1386, 0.676, 0.2304], ["O", 0.5459, 0.2461, 0.9564], ["Mg", 0.7677, 0.319, 0.3221], ["O", 0.0641, 0.1705, 0.3634], ["Mg", 0.391, 0.3355, 0.9195], ["Mg", 0.9228, 0.1752, 0.9385], ["O", 0.0057, 0.9447, 0.4208], ["Mg", 0.3648, 0.0267, 0.9203], ["Mg", 0.2109, 0.1687, 0.4748], ["Sc", 0.664, 0.8422, 0.8324], ["O", 0.8181, 0.4511, 0.434], ["Mg", 0.5937, 0.6204, 0.985], ["O", 0.1479, 0.2142, 0.1541], ["Mg", 0.5305, 0.5401, 0.4745], ["Mg", 0.4028, 0.7722, 0.8787], ["O", 0.7457, 0.8062, 0.4377], ["Mg", 0.5732, 0.8469, 0.4075], ["O", 0.9051, 0.3546, 0.2191], ["Mg", 0.2727, 0.8448, 0.0826], ["O", 0.1377, 0.8686, 0.2008], ["O", 0.869, 0.478, 0.6823], ["O", 0.4425, 0.7446, 0.0409], ["O", 0.6093, 0.4239, 0.7206], ["Mg", 0.1361, 0.9979, 0.3168], ["Sc", 0.451, 0.2585, 0.3969], ["O", 0.2336, 0.6289, 0.3657], ["Mg", 0.7126, 0.5786, 0.7466], ["O", 0.7739, 0.9952, 0.8663], ["O", 0.4848, 0.4905, 0.9325], ["O", 0.2553, 0.8854, 0.9136], ["O", 0.271, 0.3212, 0.4002], ["Mg", 0.7936, 0.834, 0.6072], ["O", 0.94, 0.7201, 0.5529], ["O", 0.4076, 0.6123, 0.6003], ["O", 0.8991, 0.5957, 0.0941], ["Mg", 0.579, 0.214, 0.1195], ["O", 0.8376, 0.8765, 0.1999], ["O", 0.227, 0.4332, 0.9608], ["Mg", 0.3353, 0.5716, 0.0174], ["Sc", 0.9392, 0.9161, 0.811], ["Mg", 0.8043, 0.6262, 0.4779], ["O", 0.0904, 0.8179, 0.7455], ["O", 0.5655, 0.0445, 0.4031], ["Mg", 0.9755, 0.6293, 0.7029], ["Sc", 0.0686, 0.5173, 0.0428], ["O", 0.6308, 0.8807, 0.6652], ["Mg", 0.132, 0.7402, 0.9016], ["Mg", 0.3478, 0.7086, 0.4573], ["O", 0.5642, 0.8703, 0.2366], ["Sc", 0.9008, 0.828, 0.3569], ["O", 0.7894, 0.1355, 0.3537], ["O", 0.0624, 0.4484, 0.4385]]}, "run_times": ["r²SCAN and HSE06 on the channel's crystal in our DFT code (4 atoms): 11 s on 16 vCPUs (Intel Xeon).", "melt, quench and vibrations of the glass with PET-MAD, 6 runs (127 atoms): 2,487 to 2,578 s each on 4 vCPUs (AMD EPYC).", "r²SCAN relaxation of the glass in our DFT code, 6 runs (127 atoms): 144 to 797 s each on 16 vCPUs (AMD EPYC).", "levels of the glass in our DFT code, once with HSE06 and twice with dielectric-dependent PBE0, 6 runs (127 atoms): 471 to 939 s each on 16 vCPUs (AMD EPYC, Intel Xeon).", "melt and quench of the insulator on the channel with PET-MAD, 10 runs (310 atoms): 1,018 to 2,305 s each on 16 vCPUs (AMD EPYC, Intel Xeon).", "r²SCAN relaxation of the stack in our DFT code, 10 runs (400 atoms): 310 to 557 s each on 16 vCPUs (AMD EPYC, Intel Xeon)."]}